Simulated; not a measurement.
{"formula": "CsRbRuF6", "space_group": "P312", "property": "band gap", "method": {"name": "HSE06, without phonons or spin–orbit coupling", "program": "dft", "known_error": "In our one test on a magnet of a 4d or 5d metal HSE06's gap was about 2 eV wider than the measured one, and in 44 magnetic insulators of 3d metals it missed by 0.7 eV on average."}, "notes": ["Excitations within a partly filled d shell can absorb light far below this gap.", "The remaining notes are on the crystal's structure and ground state.", "r²SCAN can choose the wrong magnetic order, or give one to a crystal that really has none."], "caution": "The crystal's structure or ground state is in some doubt; see the notes after the results.", "values": {"band_gap_eV": 2.53, "gap_type": "direct", "valence_top_at": "M", "conduction_bottom_at": "M", "least_direct_gap_eV": 2.53}, "structure": {"cell": {"a": 6.493, "c": 5.67}, "sites": [["Cs", "1a", 0, 0, 0], ["Rb", "1d", "1/3", "2/3", 0.5], ["Ru", "1f", "2/3", "1/3", 0.5], ["F", "6l", 0.4228, 0.0911, 0.6963]], "relaxed_in": "r²SCAN", "starting_structure": "a calculated one from the Alexandria database"}, "ground_state": {"method": "r²SCAN", "program": "dft", "energy_above_hull_meV_per_atom": 67, "band_gap_eV": 0.7, "magnetic_order": "ferromagnetic", "kind_of_order_is_decided_in_this_method": false}, "notes_on_the_results": {"notes": ["Both edges belong to the minority spin.", "The remaining notes are on the crystal's structure and ground state.", "The magnetic order is undecided, since the lowest states are too close to rank with confidence.", "A distortion to a lower symmetry strains the crystal by up to 0.6% and shifts atoms by up to 0.04 Å, which is averaged out in the structure that is given.", "The ground state leaves out spin–orbit coupling, which is strong on Ru, and can change or remove the moments, and with them the order and any gap."]}, "run_times": {"this_property": ["HSE06 single point with band energies (9 atoms, 36 k-points, bands at 5 k-points, spin-polarised): 35 s on 16 vCPUs (Intel Xeon)."]}}